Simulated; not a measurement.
{"formula": "PtGeSe", "space_group": "Pca2_1", "property": "dielectric response", "method": {"name": "r²SCAN perturbation theory, at 0 K", "program": "dft", "known_error": "In our tests against measurements, in r²SCAN, electronic permittivities over 5, in transition metals' compounds, were typically 16% too high (12 crystals), and static ones from 20 to 40 were 16% off (20, mostly measured at room temperature)."}, "notes": ["In our tests on crystals that have gaps under 1.5 eV and no Pb or Bi, the electronic permittivity was up to 40% off.", "The indices and the reflectance, at normal incidence, hold well below the gap and above the vibrations, and the polarisability is by Clausius and Mossotti's relation. A single permittivity is a mean over directions, and the single index and the reflectance follow from the mean electronic permittivity. The principal indices are listed lowest first, and the birefringence is their spread.", "Tensors have x along a and y in the plane of a and b, and a Born tensor is that of the atom at its site's listed position, with a row for each direction of the field.", "The listed frequencies are harmonic, at Γ and transverse, with each degenerate set given once. Stability away from Γ wasn't calculated.", "The static permittivity is for a cell that keeps its shape, so it leaves out any part from a piezoelectric strain.", "The values leave out spin–orbit coupling."], "caution": "Some of these results are doubtful; see the notes after them.", "structure": {"cell": {"a": 6.054, "b": 6.111, "c": 6.025}, "sites": [["Pt", "4a", -0.0095, 0.2605, 0], ["Ge", "4a", 0.1177, 0.6253, 0.1212], ["Se", "4a", 0.1166, 0.1368, 0.3886]], "relaxed_in": "r²SCAN", "starting_structure": "a measured one from the Crystallography Open Database"}, "values": {"static_permittivity": 24.4, "electronic_permittivity": 19.1, "ionic_permittivity": 5.27, "refractive_index": 4.38, "principal_refractive_indices": [4.361, 4.367, 4.398], "birefringence": 0.037, "reflectance_below_the_gap": 0.394, "electronic_polarisability_Å3_per_formula_unit": 11.4, "static_permittivity_tensor": [[24.4, 0, 0], [0, 23.2, 0], [0, 0, 25.6]], "electronic_permittivity_tensor": [[19.1, 0, 0], [0, 19.0, 0], [0, 0, 19.3]], "born_charges_e": [{"site": "Pt", "mean": -2.55, "tensor": [[-2.54, -0.41, 0.66], [-0.68, -2.56, 0.43], [0.47, 0.65, -2.57]]}, {"site": "Ge", "mean": 3.62, "tensor": [[3.61, -0.01, 0.37], [-0.19, 3.57, -0.25], [0.25, -0.12, 3.67]]}, {"site": "Se", "mean": -1.06, "tensor": [[-1.07, -0.34, -0.21], [-0.37, -1.02, 0.24], [-0.29, 0.51, -1.1]]}], "infrared_active_frequencies_cm-1": [101, 101, 102, 142, 142, 143, 169, 172, 172, 180, 182, 187, 191, 205, 209, 225, 226, 228, 233, 236, 241, 241, 256, 260], "permittivity_that_each_adds": [0.24, 0.38, 0.28, 0.01, 0.01, 0.01, 0.48, 0.31, 0.27, 0.18, 0.29, 0.34, 0.01, 0.04, 0.22, 0.1, 0.34, 0.03, 0.37, 0.29, 0.24, 0.09, 0.01, 0.71], "other_optical_frequencies_cm-1": [102, 109, 110, 166, 187, 209, 235, 242, 258], "highest_polar_longitudinal_frequency_cm-1": 276}, "ground_state": {"method": "r²SCAN", "program": "dft", "energy_above_hull_meV_per_atom": 0, "magnetic_order": "none"}, "notes_on_the_results": {"notes": ["The k-mesh may be coarse for the vibrations. It wasn't refined further, since a small error in their forces would change the static permittivity by under 4%.", "The least direct gap is only 1.18 eV in r²SCAN, whose gaps are usually too narrow, so the electronic permittivity and the figures that follow from it may be too large. In our tests r²SCAN's ε∞ was 7% above measurement in GaAs, but 29% in Cu₂O, whose band edge has d states.", "Of the 5.27 that the ions add to the mean permittivity, 0.71 comes from the vibration at 260 cm⁻¹ (kinetic energy 80% Ge and 18% Pt) and 0.48 from that at 169 cm⁻¹ (35% Ge, 33% Se and 32% Pt). The lowest vibration that adds 0.1 or more is at 101 cm⁻¹ (64% Pt, 20% Ge and 16% Se), and adds 0.24. The polar vibrations' mean frequency, weighted by what each adds and taken over inverse squares, is 165 cm⁻¹.", "The lowest optical vibration's kinetic energy is 64% Pt, 20% Ge and 16% Se, and the highest one's 80% Ge and 18% Pt.", "The remaining notes are on the crystal's structure and ground state.", "At its size, the gap in r²SCAN is typically 20 to 40% too narrow, by our tests, and can be under half the real one."]}, "run_times": {"this_property": ["r²SCAN DFPT Γ-point phonons, permittivity and Born charges with their ground state (12 atoms, 96 k-points, 8×8×8 k-mesh for the density and further k-points of its own for the field's response): 3.2 min on 16 vCPUs (AMD EPYC)."]}}